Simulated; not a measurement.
{"formula": "BaMg(CO3)2", "space_group": "R-3c", "property": "Seebeck coefficient against doping and temperature", "of": {"carriers": "electrons"}, "method": {"name": "Boltzmann equation at a constant relaxation time, on HSE06's bands with spin–orbit coupling, as our own script fitted them to its levels and r²SCAN's", "program": "The DFT code and BoltzTraP2 26.3.1", "known_error": "In our only tests with gaps over 1 eV in r²SCAN, on three oxides and TiCoSb, whose gaps reach 2.2 eV, it fell short of all 14 measured coefficients, typically by a third. Our checks add no k-points between the lines that a note describes, so a value can occasionally be off by several times what they show, above all where many bands cross near an edge, as in a supercell."}, "notes": ["Each mass is that of one parabolic band with as many electrons and the same conductivity or Seebeck coefficient.", "The values without an axis are for grains of all orientations side by side.", "While one sign of carrier conducts, the coefficient depends on how the relaxation time changes with energy, and not on its length. The second set of values has scattering in proportion to the density of states, which in doped crystals missed measurements by more, nearly always falling short, and sometimes had the wrong sign.", "Doping only moves the Fermi level in the static crystal's bands, which is crude at 10²¹ per cm³. Phonon drag and polarons are left out, and whether the crystal can be so doped or so heated isn't calculated.", "The remaining notes are on the crystal's structure and ground state.", "The gap in r²SCAN is typically 20 to 30% too narrow, by our tests."], "values": {"net_doping_per_cm3": [1e+18, 1e+19, 1e+20, 1e+21], "seebeck_coefficient_microvolt_per_K": {"300 K": [-497, -302, -136, -44], "600 K": [-609, -412, -226, -83], "900 K": [-673, -475, -283, -118]}, "seebeck_coefficient_with_scattering_by_density_of_states_microvolt_per_K": {"300 K": [-441, -246, -79, -23], "600 K": [-534, -337, -155, -45], "900 K": [-596, -398, -209, -66]}, "seebeck_coefficient_by_axis_microvolt_per_K": {"a": {"300 K": [-499, -304, -140, -47], "600 K": [-616, -419, -233, -90], "900 K": [-682, -484, -291, -126]}, "c": {"300 K": [-493, -298, -131, -39], "600 K": [-600, -403, -217, -72], "900 K": [-660, -462, -269, -103]}}, "conductivity_over_relaxation_time_1e18_per_ohm_m_s": {"300 K": [0.029, 0.29, 2.9, 27], "600 K": [0.029, 0.29, 2.8, 26], "900 K": [0.027, 0.27, 2.7, 25]}, "conductivity_over_relaxation_time_by_axis_1e18_per_ohm_m_s": {"a": {"300 K": [0.025, 0.25, 2.5, 25], "600 K": [0.025, 0.25, 2.5, 25], "900 K": [0.025, 0.25, 2.5, 24]}, "c": {"300 K": [0.039, 0.39, 3.8, 31], "600 K": [0.036, 0.36, 3.5, 29], "900 K": [0.033, 0.33, 3.2, 27]}}, "fermi_level_above_the_conduction_band_bottom_eV": {"300 K": [-0.08, -0.02, 0.07, 0.28], "600 K": [-0.22, -0.1, 0.03, 0.26], "900 K": [-0.39, -0.21, -0.02, 0.25]}, "conductivity_mass_in_electron_masses": {"300 K": [0.96, 0.96, 0.97, 1.1], "600 K": [0.99, 0.99, 1.0, 1.1], "900 K": [1.0, 1.0, 1.0, 1.1]}, "seebeck_mass_in_electron_masses": {"300 K": [1.0, 1.0, 1.1, 1.5], "600 K": [1.2, 1.2, 1.3, 1.5], "900 K": [1.3, 1.3, 1.4, 1.5]}, "highest_power_factor_over_relaxation_time_1e10_W_per_m_K2_s": {"300 K": 6.5, "600 K": 20, "900 K": 35}, "doping_at_that_power_factor_per_cm3": {"300 K": 3e+20, "600 K": 5e+20, "900 K": 7e+20}, "seebeck_coefficient_at_that_power_factor_microvolt_per_K": {"300 K": -82, "600 K": -120, "900 K": -137}, "with_a_coefficient_of_at_least_100_microvolt_per_K": {"highest_power_factor_over_relaxation_time_1e10_W_per_m_K2_s": {"300 K": 6.3}, "doping_at_that_power_factor_per_cm3": {"300 K": 2e+20}, "seebeck_coefficient_at_that_power_factor_microvolt_per_K": {"300 K": -101}}, "gap_of_these_bands_eV": 6.28}, "structure": {"cell": {"a": 5.025, "c": 33.489}, "sites": [["Ba", "6a", 0, 0, 0.25], ["Mg", "6b", 0, 0, 0], ["C", "12c", 0, 0, 0.1306], ["O", "36f", 0.0418, 0.4821, 0.2962]], "relaxed_in": "r²SCAN", "starting_structure": "a calculated one from the Materials Project"}, "ground_state": {"method": "r²SCAN", "program": "dft", "energy_above_hull_meV_per_atom": 1, "magnetic_order": "none"}, "notes_on_the_results": {"notes": ["The bands are r²SCAN's, corrected by a fit to HSE06's own levels at 36 k-points. Near the edges the fit misses a point that is left out of it by about 1 meV, on average.", "The bands have a gap of 6.28 eV, against a gap of 4.99 eV in r²SCAN with spin–orbit coupling.", "Within 0.3 eV of their bottom, the conduction bands have minima at Γ (one valley) and at Γ (one valley, 0.10 eV higher).", "The sums count the calculated bands' states within 1.2 eV of the band edges, with BoltzTraP2's limit on the Fermi function's argument (fd._FD_XMAX) set to 60. For the second set, our script finds the mean squared velocity at each energy in bins of 0.005 meV, on up to eight randomly shifted k-meshes.", "BoltzTraP2 interpolated the bands from 370 k-points that symmetry leaves distinct, and misses further points near the edges by about 1 meV. The crystal's lattice planes lie up to 11.2 Å apart, so each k-point near a band edge was put on a line of 12 across the zone, at right angles to those planes. As a check, the sums were repeated with lines of half as many, and with a Fourier series that is smoother from one line to the next, each time with other random shifts. That changes the given tables of Seebeck coefficients and conductivities by 4% or less, with a coefficient's size taken as at least 86 μV/K and at most 500.", "The highest power factor is sought among the dopings of 10¹⁷ to 10²¹ per cm³ that give the coefficient the carriers' own sign, and leave the Fermi level within 0.5 eV of the gap. At 300 K its coefficient is under 100 μV/K in size, so the carriers' own conduction of heat would leave a poor thermoelectric.", "The remaining notes are on the crystal's structure and ground state.", "The crystal's relaxation began in space group C2/c with 20 atoms in the primitive cell, and ended within 0.03 Å of the higher symmetry of space group R-3c."]}, "run_times": {"this_property": ["r²SCAN+SOC single point with band energies, 4 runs (20 atoms, 36 k-points): from 9 s (bands at 6 k-points) to 38 s (bands at 80 k-points) on 16 vCPUs (AMD EPYC), summing to 85 s.", "Gaussian-process model of a hybrid's correction to the bands, 3 runs: 1 s each on 4 vCPUs (Intel Xeon), summing to 3 s.", "HSE06+SOC single point with band energies, 2 runs (20 atoms, 15 k-points, light settings): 97 s (bands at 12 k-points) and 2.5 min (bands at 18 k-points) on 16 vCPUs (AMD EPYC).", "r²SCAN+SOC single point with band energies, 3 runs (20 atoms, 36 k-points): from 42 s to 74 s (both of those: bands at 87 k-points) on 16 vCPUs (Intel Xeon), summing to 3.0 min.", "BoltzTraP2, band interpolation and Boltzmann transport, 3 runs (20 atoms, 11 bands): from 25 s to 30 s (both of those: 370 irreducible k-points) on 4 vCPUs (AMD EPYC), summing to 83 s.", "BoltzTraP2, band interpolation and search for valleys (20 atoms, 11 bands, 114 irreducible k-points): 3 s on 4 vCPUs (AMD EPYC).", "Together these used 2.4 vCPU-hours."]}}